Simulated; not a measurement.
{"formula": "MgGa2SnAs4", "space_group": "I-42m", "property": "Seebeck coefficient against doping and temperature", "of": {"carriers": "electrons"}, "method": {"name": "Boltzmann equation at a constant relaxation time, on r²SCAN's bands with spin–orbit coupling and without rVV10", "program": "The DFT code and BoltzTraP2 26.3.1", "known_error": "In our tests on 18 doped crystals with gaps under 1 eV in r²SCAN, it missed 76 measured coefficients by 24 μV/K in the median, and nine in ten by under 100."}, "notes": ["BoltzTraP2 interpolated the bands from 141 k-points that symmetry leaves distinct, and misses further points near the edges by about 1 meV.", "Each mass is that of one parabolic band with as many electrons and the same conductivity or Seebeck coefficient. Those are of the electrons alone, and count the undoped crystal's own among them.", "The values without an axis are for grains of all orientations side by side.", "While one sign of carrier conducts, the coefficient depends on how the relaxation time changes with energy, and not on its length. The second set of values has scattering in proportion to the density of states, which in doped crystals missed measurements by more, nearly always falling short, and sometimes had the wrong sign.", "Doping only moves the Fermi level in the static crystal's bands, which is crude at 10²¹ per cm³. Phonon drag and polarons are left out, and whether the crystal can be so doped or so heated isn't calculated.", "The remaining notes are on the crystal's structure and ground state.", "With spin–orbit coupling a gap in r²SCAN+rVV10 is usually too narrow, so it needn't be nearer the real one than the gap without."], "caution": "Some of these results are doubtful; see the notes after them.", "structure": {"cell": {"a": 5.819, "c": 11.735}, "sites": [["Mg", "2a", 0, 0, 0], ["Ga", "4d", 0, 0.5, 0.25], ["Sn", "2b", 0, 0, 0.5], ["As", "8i", 0.2471, 0.2471, 0.1333]], "relaxed_in": "r²SCAN+rVV10", "starting_structure": "a calculated one from the Alexandria database"}, "values": {"net_doping_per_cm3": [1e+18, 1e+19, 1e+20, 1e+21], "seebeck_coefficient_microvolt_per_K": {"300 K": [-162, -53, -50, null], "600 K": [-259, -122, -94, null], "900 K": [-347, -201, -136, null]}, "seebeck_coefficient_with_scattering_by_density_of_states_microvolt_per_K": {"300 K": [-111, -13, -4, null], "600 K": [-186, -34, 19, null], "900 K": [-244, -74, 21, null]}, "seebeck_coefficient_by_axis_microvolt_per_K": {"a": {"300 K": [-162, -53, -52, null], "600 K": [-259, -123, -98, null], "900 K": [-349, -205, -141, null]}, "c": {"300 K": [-162, -52, -46, null], "600 K": [-258, -120, -86, null], "900 K": [-342, -194, -125, null]}}, "conductivity_over_relaxation_time_1e18_per_ohm_m_s": {"300 K": [0.36, 2.7, 15, null], "600 K": [0.31, 2.5, 14, null], "900 K": [0.26, 2.1, 13, null]}, "conductivity_over_relaxation_time_by_axis_1e18_per_ohm_m_s": {"a": {"300 K": [0.37, 2.8, 15, null], "600 K": [0.32, 2.5, 15, null], "900 K": [0.26, 2.2, 14, null]}, "c": {"300 K": [0.35, 2.6, 13, null], "600 K": [0.3, 2.4, 13, null], "900 K": [0.25, 2.0, 12, null]}}, "undoped_seebeck_coefficient_microvolt_per_K": {"600 K": -462, "900 K": -303}, "undoped_seebeck_coefficient_with_scattering_by_density_of_states_microvolt_per_K": {"600 K": -612, "900 K": -397}, "undoped_seebeck_coefficient_by_axis_microvolt_per_K": {"a": {"600 K": -462, "900 K": -305}, "c": {"600 K": -462, "900 K": -297}}, "undoped_conductivity_over_relaxation_time_1e18_per_ohm_m_s": {"600 K": 0.0022, "900 K": 0.047}, "undoped_conductivity_over_relaxation_time_by_axis_1e18_per_ohm_m_s": {"a": {"600 K": 0.0022, "900 K": 0.048}, "c": {"600 K": 0.0022, "900 K": 0.045}}, "undoped_carriers_of_each_sign_per_cm3": {"600 K": 5900000000000000.0, "900 K": 1.6e+17}, "fermi_level_above_the_conduction_band_bottom_eV": {"300 K": [0.04, 0.2, 0.44, null], "600 K": [-0.01, 0.17, 0.42, null], "900 K": [-0.09, 0.12, 0.39, null]}, "conductivity_mass_in_electron_masses": {"300 K": [0.078, 0.1, 0.19, null], "600 K": [0.09, 0.11, 0.2, null], "900 K": [0.11, 0.13, 0.21, null]}, "seebeck_mass_in_electron_masses": {"300 K": [0.069, 0.082, 0.36, null], "600 K": [0.079, 0.11, 0.36, null], "900 K": [0.11, 0.15, 0.38, null]}, "highest_power_factor_over_relaxation_time_1e10_W_per_m_K2_s": {"300 K": 3.8, "600 K": 14, "900 K": 32}, "doping_at_that_power_factor_per_cm3": {"300 K": 2e+20, "600 K": 2e+20, "900 K": 2e+20}, "seebeck_coefficient_at_that_power_factor_microvolt_per_K": {"300 K": -43, "600 K": -82, "900 K": -115}, "with_a_coefficient_of_at_least_100_microvolt_per_K": {"highest_power_factor_over_relaxation_time_1e10_W_per_m_K2_s": {"300 K": 0.97, "600 K": 11}, "doping_at_that_power_factor_per_cm3": {"300 K": 2e+18, "600 K": 7e+19}, "seebeck_coefficient_at_that_power_factor_microvolt_per_K": {"300 K": -132, "600 K": -100}}, "gap_of_these_bands_eV": 0.74}, "ground_state": {"method": "r²SCAN+rVV10", "program": "dft", "energy_above_hull_meV_per_atom": 24, "magnetic_order": "none"}, "notes_on_the_results": {"notes": ["The bands have a gap of 0.74 eV, against a gap of 0.84 eV without spin–orbit coupling.", "Within 0.3 eV of their bottom, the conduction bands have minima at Γ (one valley).", "The undoped values hang on the gap, and the coefficient above all on the assumption that electrons and holes have the same relaxation time. At 600 K they hold only for a perfect crystal, since a real one's defects can outnumber so few carriers. At 300 K the gap is too wide for the sums to give them.", "A null Seebeck coefficient at one doping is where the Fermi level would lie over 0.5 eV beyond the gap, which wasn't calculated.", "The highest power factor is sought among the dopings of 10¹⁷ to 10²¹ per cm³ that give the coefficient the carriers' own sign, and leave the Fermi level within 0.5 eV of the gap. At 300, 600 and 900 K it is still rising at one of those limits. At 300 and 600 K its coefficient is under 100 μV/K in size, so the carriers' own conduction of heat would leave a poor thermoelectric.", "The remaining notes are on the crystal's structure and ground state.", "At its size, the gap in r²SCAN+rVV10 is typically 20 to 40% too narrow, by our tests, and can be under half the real one."]}, "run_times": {"this_property": ["r²SCAN single point, 2 runs (8 atoms): 5 s (75 k-points) and 13 s (200 k-points) on 4 vCPUs (Intel Xeon).", "r²SCAN single point with band energies, 2 runs (8 atoms, 147 k-points): 10 s (bands at 3 k-points) and 12 s (bands at 70 k-points) on 4 vCPUs.", "r²SCAN+SOC single point with band energies, 4 runs (8 atoms, 5×5×5 k-mesh): from 17 s (bands at 16 k-points) to 32 s (bands at 78 k-points) on 16 vCPUs (AMD EPYC), summing to 91 s.", "BoltzTraP2, band interpolation and Boltzmann transport (8 atoms, 12 bands, 141 irreducible k-points): 8 s on 4 vCPUs (Intel Xeon).", "BoltzTraP2, band interpolation and search for valleys (8 atoms, 12 bands, 141 irreducible k-points): 8 s on 4 vCPUs (Intel Xeon).", "Together these used 28 vCPU-minutes."]}}